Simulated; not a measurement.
{"formula": "MgTa2O6", "space_group": "P321", "property": "lattice thermal conductivity", "of": {"temperature_K": 300}, "method": {"name": "the phonons' Boltzmann equation with three-phonon, four-phonon and isotope scattering, and wave-like tunnelling between branches, on forces from r²SCAN", "program": "The DFT code, phono3py 4.13 and FourPhonon 1.3, with our own scripts for the force constants", "known_error": "In our test of r²SCAN near 300 K on 44 crystals that are bonded in three dimensions, it lay typically 13% above single crystals' measured values and 50% above polycrystals', and one in ten was off by a factor of 2."}, "notes": ["The crystal is taken as perfectly ordered, and any mixing of its elements on one kind of site, as in a solid solution, would usually lower the conductivity, and greatly if their masses differ widely.", "The conductivity is a mean over directions, for the perfect lattice as it is at 0 K, whether or not that survives to this temperature.", "The force constants were fitted to the forces in 52 randomly displaced supercells, with Born charges found by perturbation theory with r²SCAN.", "The strongest bonds set the cubic forces' share, which says little of a loosely held atom.", "The carriers' medians are weighted by the heat that each mode carries, and that of the free path needn't be the product of the other two. These medians follow whichever modes still carry the heat, so more scattering can raise them.", "Branches are counted from the lowest at each wavevector.", "The phonons' mesh has 225 wavevectors, and a listed mode's share of the heat is that of all its equivalent wavevectors together. The modes nearest Γ also stand for the longer waves that the mesh misses, so their shares, and those of the lowest frequencies, depend on the mesh.", "Tunnelling between branches is in the conductivity, and is left out of the shares of the heat and of the medians.", "An element's sites are numbered in the order in which the structure lists them.", "Wavevectors q are in the reciprocal axes of the conventional cell.", "The values leave out spin–orbit coupling.", "The remaining notes are on the crystal's structure and ground state.", "In a wide-gap oxide of Ti, V, Nb, Ta, Mo or W, the gap in r²SCAN is typically 0 to 15% below the measured edge of absorption, by our tests."], "structure": {"cell": {"a": 8.681, "c": 4.549}, "sites": [["Mg", "1a", 0, 0, 0], ["Mg", "2d", "1/3", "2/3", 0.4937], ["Ta", "3e", 0.636, 0, 0], ["Ta", "3f", 0.301, 0, 0.5], ["O", "6g", 0.1017, 0.5414, 0.7379], ["O", "6g", 0.1095, 0.8793, 0.7647], ["O", "6g", 0.2109, 0.779, 0.2584]], "relaxed_in": "r²SCAN", "starting_structure": "a calculated one from the Alexandria database"}, "values": {"conductivity_W_per_m_K": 7.2, "conductivity_by_axis_W_per_m_K": {"a": 6.2, "b": 6.2, "c": 9.4}, "isotopically_pure_conductivity_W_per_m_K": 7.3, "conductivity_in_100_nm_grains_W_per_m_K": 4.1, "conductivity_by_axis_within_one_100_nm_grain_W_per_m_K": {"a": 3.4, "b": 3.4, "c": 5.6}, "frequency_below_which_heat_is_carried_in_100_nm_grains_cm-1": {"50%": 78, "90%": 224}, "percent_of_heat_by_the_lowest_three_branches_in_100_nm_grains": 58, "lattice_thermal_diffusivity_mm2_per_s": 2.6, "isochoric_heat_capacity_MJ_per_m3_K": 2.78, "heat_carriers": {"median_free_path_nm": 77, "median_speed_km_per_s": 3.2, "median_lifetime_ps": 20, "percent_of_heat_capacity_that_carries_half_the_heat": 0.37}, "frequency_below_which_heat_is_carried_cm-1": {"50%": 55, "90%": 145}, "percent_of_heat_by_frequency_cm-1": {"0 to 50": 33, "50 to 75": 33, "75 to 100": 13, "100 to 125": 8, "125 to 150": 5, "150 to 175": 2, "175 to 200": 2, "200 to 225": 0, "225 to 250": 1, "over 250": 5}, "percent_of_heat_by_branch": {"1": 30, "2": 20, "3": 26, "4": 3, "5": 2, "6": 2, "7 to 81": 16}, "modes_that_carry_the_most_heat": [{"branch": 3, "at": "q = (1/5, 0, 0)", "equivalent_wavevectors": 6, "frequency_cm-1": 56, "speed_km_per_s": 6.0, "lifetime_ps": 28, "percent_of_heat": 10.1}, {"branch": 1, "at": "q = (1/5, 0, 0)", "equivalent_wavevectors": 6, "frequency_cm-1": 31, "speed_km_per_s": 3.4, "lifetime_ps": 81, "percent_of_heat": 9.4}, {"branch": 3, "at": "q = (0, 0, 1/9)", "equivalent_wavevectors": 2, "frequency_cm-1": 52, "speed_km_per_s": 6.2, "lifetime_ps": 56, "percent_of_heat": 7.4}, {"branch": 1, "at": "q = (1/5, 0, 1/9)", "equivalent_wavevectors": 6, "frequency_cm-1": 39, "speed_km_per_s": 3.0, "lifetime_ps": 78, "percent_of_heat": 5.9}, {"branch": 1, "at": "q = (0, 1/5, 1/9)", "equivalent_wavevectors": 6, "frequency_cm-1": 39, "speed_km_per_s": 3.0, "lifetime_ps": 64, "percent_of_heat": 5.0}, {"branch": 2, "at": "q = (1/5, 0, 0)", "equivalent_wavevectors": 6, "frequency_cm-1": 34, "speed_km_per_s": 3.7, "lifetime_ps": 29, "percent_of_heat": 4.1}, {"branch": 3, "at": "q = (1/5, 0, 1/9)", "equivalent_wavevectors": 6, "frequency_cm-1": 79, "speed_km_per_s": 5.6, "lifetime_ps": 12, "percent_of_heat": 3.3}, {"branch": 3, "at": "q = (0, 1/5, 1/9)", "equivalent_wavevectors": 6, "frequency_cm-1": 78, "speed_km_per_s": 5.5, "lifetime_ps": 11, "percent_of_heat": 2.8}], "heat_capacity_weighted_anharmonic_linewidth_percent_of_frequency": 1.6, "cubic_forces_at_classical_thermal_displacements_percent_of_harmonic": 14, "four_phonon_percent_of_heat_carrying_phonons_scattering": 4, "tunnelling_percent_of_conductivity": 8}, "ground_state": {"method": "r²SCAN", "program": "dft", "energy_above_hull_meV_per_atom": 20, "magnetic_order": "none"}, "notes_on_the_results": {"notes": ["The conductivity would be 3% higher without four-phonon scattering, and unchanged in the relaxation-time approximation.", "Our own correction for the longest sound waves, which phono3py's mesh samples poorly, gives 21% of the conductivity.", "The grains' walls are taken to scatter every phonon. The conductivity in grains includes 0.59 W/(m K) of tunnelling, which was calculated again with the walls' scattering added to the modes' widths. The values by axis within one grain include tunnelling.", "Tunnelling isn't calculated again for the mean values without four-phonon scattering and with one isotope of each element, but is held at 0.59 W/(m K).", "By the fitted force constants, the lowest optical mode at Γ is 76 cm⁻¹, moving the atoms mostly perpendicular to c, with 96% of its kinetic energy on Ta (52% on Ta1 and 44% on Ta2); and the lowest mode of the waves that double the cell, at M, is 65 cm⁻¹, with 92% of its kinetic energy on Ta (47% on Ta1 and 45% on Ta2). A mode can be low because its atoms are heavy, so these shares needn't show which atom is held most loosely.", "A separate calculation of its harmonic spectrum, by frozen waves, found no imaginary mode at its own wavevectors.", "The remaining notes are on the crystal's structure and ground state.", "The crystal lies 20 meV per atom above another structure of this formula, one built by analogy with a form of CdTa₂O₆, in space group Pbcn.", "Another structure of this formula, a measured one (COD 2002433) in space group P4_2/mnm, lies 14 meV per atom below the crystal."]}, "run_times": {"this_property": ["Drawing of randomly displaced supercells: 3 s on 4 vCPUs (Intel Xeon).", "r²SCAN single point, 56 runs: from 9 s (81 atoms, 4 k-points) to 43 s (135 atoms, 2×2×2 k-mesh) on 16 vCPUs, summing to 18 min.", "r²SCAN DFPT permittivity and Born charges with their ground state (27 atoms, 36 k-points, further k-points of its own for the field's response): 28 s on 16 vCPUs (AMD EPYC).", "phono3py and FourPhonon, phonon Boltzmann transport with three-phonon scattering and randomly sampled four-phonon processes, after a fit of force constants to given forces (27 atoms, 225 three-phonon q-points): 4.5 min on 16 vCPUs (Intel Xeon).", "Together these used 6.1 vCPU-hours."]}}